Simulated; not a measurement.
{"formula": "Ca2Ni2GeSi", "space_group": "P4mm", "property": "relaxed structure and formation energy", "method": {"name": "r²SCAN", "program": "dft", "known_error": "On alloys and other crystals with few anions or none in our tests, it missed measured formation enthalpies by 0.05 eV per atom and volumes by 1.5% on average. Its competing phases and elements may have used any of our builds. Put on one zero, their energies agreed within 0.13 meV per atom in nine of ten, but about one magnetic run in fifty ended in another state."}, "notes": ["A learned potential took the relaxation's first steps, and DFT finished it. No distortion of lower symmetry was looked for, except any that an order of spins or orbitals brings, so the crystal may be unstable against one.", "The hull is built from a list of measured and predicted phases of these elements, in the same method. Most of those were relaxed by a learned potential and then loosely by DFT, which in a few left the potential's cell as it was.", "In our tests the cohesive energies of 22 transition metals missed by 0.4 eV per atom on average, and a compound carries its elements' errors in proportion.", "The states at the Fermi level are averaged over about 0.1 eV.", "A label such as Ca1 counts that element's sites, in the structure's order.", "Our list of phases has no other structure of this formula, so none was compared."], "values": {"formation_energy_eV_per_atom": -0.572, "energy_above_hull_meV_per_atom": 68, "cohesive_energy_eV_per_atom": 4.24, "band_gap_eV": 0.0, "states_at_fermi_level_per_eV_per_atom": 0.67, "unenhanced_sommerfeld_coefficient_mJ_per_K2_per_mol_of_atoms": 1.57, "density_g_per_cm3": 4.41, "volume_Å3_per_atom": 18.71, "magnetic_order": "none", "dimensions_of_bonding": 3, "is_polar": true, "nearest_neighbours_Å": {"Ni–Si": 2.33, "Ni–Ge": 2.41, "Ca–Ni": 2.94}, "neighbours": {"Ca1": "4 Ni at 2.94 Å, 4 Si at 3.08 Å, 2 Ge at 3.27 and 3.35 Å and 4 Ca at 3.74 Å", "Ca2": "4 Ni at 3.00 Å, 4 Ge at 3.05 Å, 2 Si at 3.27 and 3.35 Å and 4 Ca at 3.74 Å", "Ni": "2 Si at 2.33 Å, 2 Ge at 2.41 Å, 4 Ni at 2.91 Å and 4 Ca (2 at 2.94 and 2 at 3.00 Å)", "Ge": "4 Ni at 2.41 Å and 6 Ca (4 at 3.05, 1 at 3.27 and 1 at 3.35 Å)", "Si": "4 Ni at 2.33 Å and 6 Ca (4 at 3.08, 1 at 3.27 and 1 at 3.35 Å)"}, "shortest_distances_of_other_pairs_Å": {"Ge–Si": 3.74}, "lowest_mixture_of_other_formulas": [{"formula": "CaNi5Si3", "space_group": "Cmcm", "share_of_atoms": 0.5, "formation_energy_eV_per_atom": -0.601, "structure_is_from": "Alexandria"}, {"formula": "Ca2Ge", "space_group": "Pnma", "share_of_atoms": 0.333, "formation_energy_eV_per_atom": -0.723, "structure_is_from": "the Materials Project"}, {"formula": "CaNiGe", "space_group": "P2_1/c", "share_of_atoms": 0.167, "formation_energy_eV_per_atom": -0.585, "structure_is_from": "Alexandria"}], "energy_above_that_mixture_meV_per_atom": 68}, "structure": {"cell": {"a": 4.117, "c": 6.623}, "sites": [["Ca", "1a", 0, 0, 0], ["Ca", "1b", 0.5, 0.5, 0.3546], ["Ni", "2c", 0.5, 0, 0.6832], ["Ge", "1a", 0, 0, 0.4939], ["Si", "1b", 0.5, 0.5, 0.8486]], "relaxed_in": "r²SCAN", "before_relaxation": {"source": "a calculated one from the Open Quantum Materials Database", "space_group": "P4mm", "cell": {"a": 4.149, "c": 6.624}, "sites": [["Ca", "1a", 0, 0, 0], ["Ca", "1b", 0.5, 0.5, 0.3512], ["Ni", "2c", 0.5, 0, 0.6824], ["Ge", "1a", 0, 0, 0.4899], ["Si", "1b", 0.5, 0.5, 0.8498]]}}, "notes_on_the_results": {"notes": ["The formation energy is relative to fcc Ca, ferromagnetic fcc Ni, diamond Ge and diamond Si.", "No lower state came from starting with parallel or opposed spins. The first, coarse run had moments, which died in the relaxation."]}, "run_times": {"relaxation_and_ground_state": ["The learned potential PET-OMat, first guess at the structure, which DFT may not use (6 atoms): 9 s on 4 vCPUs (AMD EPYC).", "r²SCAN single point, 12 runs: from 7 s (6 atoms, 294 k-points, light settings) to 30 s (12 atoms, 144 k-points, spin-polarised, light settings) on 4 vCPUs (AMD EPYC), summing to 3.3 min.", "r²SCAN single point (12 atoms, 150 k-points, spin-polarised, light settings): 14 s on 16 vCPUs (AMD EPYC).", "r²SCAN relaxation, 2 runs (6 atoms, 384 k-points, spin-polarised, 4 steps): 14 to 15 s each on 16 vCPUs (AMD EPYC).", "r²SCAN single point with band energies (6 atoms, 384 k-points, bands at 186 k-points): 18 s on 4 vCPUs (AMD EPYC).", "Together these used 27 vCPU-minutes."]}}